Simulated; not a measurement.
{"formula": "Ba10Bi7Sb3O30", "space_group": "P-1", "property": "Mössbauer parameters", "of": {"nucleus": "121Sb"}, "method": {"name": "r²SCAN", "program": "dft", "known_error": "In our tests its isomer shifts missed 16 measured ones by 0.5 mm/s on average, and its quadrupole couplings missed 83 measured ones of various elements, three of them Sb's, by 10% in the median."}, "notes": ["The parameters are for atoms at rest. Velocities are for the γ ray of 37.13 keV. The coupling is eQVzz, for the ground level's tabulated quadrupole moment Q of −543 mb (Stone, IAEA, INDC(NDS)-0833, 2021). A site's number counts its element's sites in the structure's order.", "The isomer shift is against InSb, from the density at the nucleus by a straight line that is fitted to the measured shifts of 16 sites. In our tests that line put InSb itself at +0.47 mm/s, and not at zero. How well it ranks similar crystals hasn't been tested.", "Spin–orbit coupling is left out, which can move the gradients at and beside Bi and Sb. In our tests it moved some heavy elements' by next to nothing, and Bi's in Bi₂Se₃ by over half."], "structure": {"cell": {"a": 6.1, "b": 10.535, "c": 13.719, "alpha": 74.85, "beta": 76.59, "gamma": 73.22}, "sites": [["Ba", "2i", 0.0001, 0.25, 0.7437], ["Ba", "2i", 0.204, 0.1497, 0.4513], ["Ba", "2i", 0.2004, 0.6545, 0.945], ["Ba", "2i", 0.3946, 0.0508, 0.1533], ["Ba", "2i", 0.4054, 0.553, 0.6477], ["Bi", "1a", 0, 0, 0], ["Bi", "2i", 0.1951, 0.3995, 0.2023], ["Bi", "2i", 0.3973, 0.8006, 0.4022], ["Bi", "2i", 0.399, 0.3007, 0.8996], ["Sb", "1g", 0, 0.5, 0.5], ["Sb", "2i", 0.1989, 0.9017, 0.6993], ["O", "2i", -0.0101, 0.7774, 0.7216], ["O", "2i", 0.0548, 0.9415, 0.352], ["O", "2i", 0.0799, 0.9306, 0.8433], ["O", "2i", 0.118, 0.4745, 0.3561], ["O", "2i", 0.1486, 0.4739, 0.8412], ["O", "2i", 0.1622, 0.1796, 0.9225], ["O", "2i", 0.1994, 0.6306, 0.4775], ["O", "2i", 0.2741, 0.3312, 0.0514], ["O", "2i", 0.2601, 0.3455, 0.548], ["O", "2i", 0.3183, 0.8732, 0.5558], ["O", "2i", 0.3493, 0.8711, 0.043], ["O", "2i", 0.3711, 0.5729, 0.1238], ["O", "2i", 0.4032, 0.03, 0.6754], ["O", "2i", 0.4523, 0.7458, 0.7496], ["O", "2i", 0.4759, 0.7319, 0.2515]], "relaxed_in": "r²SCAN", "starting_structure": "a guess, made by putting other elements into another crystal's structure, and relaxing or resizing it with learned potentials"}, "values": {"sites": {"Sb1": {"isomer_shift_mm_per_s": 7.38, "quadrupole_coupling_mm_per_s": 0.64, "Vzz_1e21_V_per_m2": -1.46, "asymmetry": 0.26, "Vzz_axis": "towards a neighbouring O"}, "Sb2": {"isomer_shift_mm_per_s": 7.36, "quadrupole_coupling_mm_per_s": -0.2, "Vzz_1e21_V_per_m2": 0.46, "asymmetry": 0.69, "Vzz_axis": "at 20° to its shortest bond (to O)"}}, "mean_isomer_shift_mm_per_s": 7.37}, "ground_state": {"method": "r²SCAN", "program": "dft", "energy_above_hull_meV_per_atom": 2, "magnetic_order": "none"}, "notes_on_the_results": {"notes": ["By Löwdin's projections, Sb1's valence shell holds 0.99 s and 1.80 p electrons, of which the p orbital along the axis of Vzz holds 0.60 electrons, and the two across it 0.60 each on average; Sb2's valence shell holds 0.99 s and 1.80 p electrons, of which the p orbital along the axis of Vzz holds 0.60 electrons, and the two across it 0.60 each on average. These counts move charge from anions to cations, so they compare only between sites with like neighbours, and to about 0.03 electron. In our tests an imbalance of under 0.2 electron followed the gradient poorly. In a few test crystals an s electron was worth about −19 mm/s of shift, and a p electron +1.", "The remaining notes are on the crystal's structure and ground state.", "At its size, the gap in r²SCAN is typically 20 to 40% too narrow, by our tests, and can be under half the real one."]}, "run_times": {"this_property": ["r²SCAN single point with electric field gradients (50 atoms, 60 k-points): 86 s on 16 vCPUs (Intel Xeon).", "r²SCAN single point (50 atoms, 60 k-points): 1.9 min on 16 vCPUs (Intel Xeon).", "Together these used 54 vCPU-minutes."]}}